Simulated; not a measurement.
{"formula": "UNi2Ge2", "space_group": "I4/mmm", "property": "surface energy and work function", "of": {"face": "(1 0 3)", "termination": "Ni, with Ge at 0.36 Å beneath it as cut"}, "method": {"name": "r²SCAN on a slab", "program": "dft", "known_error": "In our r²SCAN tests on four faces of Fe and Ni, work functions were 0.25 to 1.0 eV too low, and Fe's mean surface energy matched measurement; other magnets' are untested."}, "notes": ["The slab was started in the crystal's magnetic order, and no other was tried at the face.", "Its f electrons can settle in other orbitals than the crystal's, which isn't checked directly. In our tests that moved a metal's surface energy by about 0.1 J/m², and made an oxide's far too high.", "The surface stress is rough: in our test on one face of a metal, it went from 0.8 to 1.9 N/m with the mesh and the thickness.", "The moments are sizes, for each element's outermost atoms, however deep those lie. Each is within a sphere whose radius is about 0.4 of its atom's shortest bond, so a change in that bond at the face changes the value by that alone.", "The cut breaks 18.6 U–Ni (3.14 Å), 12.4 U–Ge (3.18 Å), 6.2 Ni–Ge (2.35 Å) and 3.1 Ge–Ge (2.49 Å) bonds per nm², for the two new faces together.", "The slab is bare and stoichiometric. A learned potential (PET-OMat) chose its cut and starting positions, from which r²SCAN relaxed it. A reconstruction may have been missed, and no other thickness was tried.", "The values leave out spin–orbit coupling.", "The remaining notes are on the crystal's structure and ground state.", "A real form can lie above another if it is made at high pressure or temperature. DFT can also misrank two forms, as r²SCAN puts rutile above anatase, and hcp Co above bcc.", "A partly filled 5f shell has several states in r²SCAN, and a calculation can end in one that is up to 0.1 eV per atom above the lowest, with another gap and another ranking of the magnetic orders. In our tests, r²SCAN's volumes for metals with moments on uranium ran from 4% too small to 7% too large.", "DFT can miss strong correlation in the 5f bands of uranium, so the real states at the Fermi level may be quite different.", "r²SCAN can give a metal moments that are too large, or that the real one lacks, and can choose the wrong order."], "caution": "Some of these results are doubtful; see the notes after them.", "values": {"surface_energy_J_per_m2": 1.22, "work_function_eV": 4.1, "tensile_surface_stress_averaged_over_directions_N_per_m": -0.1, "outer_atoms_move_out_from_slab_middle_A": {"Ni": -0.58}, "moment_within_spheres_of_topmost_atoms_μB": {"U": 2.34}, "their_moment_within_spheres_in_the_crystal_μB": {"U": 2.36}}, "structure": {"cell": {"a": 4.13, "c": 9.462}, "sites": [["U", "2a", 0, 0, 0], ["Ni", "4d", 0, 0.5, 0.25], ["Ge", "4e", 0, 0, 0.3683]], "relaxed_in": "r²SCAN", "starting_structure": "a measured one from the Crystallography Open Database", "slab": {"atoms": 50, "thickness_A": 12.5, "surface_cell": {"a": 4.13, "b": 15.59, "gamma": 90.0}}}, "ground_state": {"method": "r²SCAN", "program": "dft", "energy_above_hull_meV_per_atom": 13, "magnetic_order": "antiferromagnetic", "kind_of_order_is_decided_in_this_method": false}, "notes_on_the_results": {"notes": ["Those differ slightly, which adds to the error of any difference between the runs, and can by itself fail a check.", "The remaining notes are on the crystal's structure and ground state.", "The crystal lies 13 meV per atom above another structure of this formula, one built by analogy with a form of UCo₂Ge₂, in space group P4/nmm.", "The ground state's moments on uranium are the spins alone, without the orbital moments that spin–orbit coupling brings. The real moments on uranium, and their order, may be quite different, and in many such metals they vanish.", "Its orders lie further apart than couplings of spins could put them, mostly by their fillings of the 5f orbitals, so the order is in doubt."]}, "run_times": {"this_property": ["The learned potential PET-OMat, first guess at the structure, which DFT may not use (10 atoms): 10 s on 4 vCPUs (Intel Xeon).", "The learned potential PET-OMat, screening and relaxations of candidate slabs, 3 runs (at most 96 atoms): from 58 s (1 face) to 5.3 min (12 faces) on 16 vCPUs (AMD EPYC), summing to 7.7 min.", "r²SCAN relaxation in a fixed cell (50 atoms, 27 k-points, spin-polarised, cell with vacuum, 8 steps): 16 s on one H100 GPU.", "r²SCAN relaxation in a fixed cell, 2 runs (30 atoms, 36 k-points, spin-polarised, cell with vacuum): 6.1 min (5 steps) and 7.3 min (7 steps) on 16 vCPUs (AMD EPYC).", "r²SCAN single point, 7 runs (spin-polarised): from 22 s (10 atoms, 1,372 k-points) to 4.7 min (30 atoms, 84 k-points, cell with vacuum) on 16 vCPUs (AMD EPYC), summing to 17 min.", "r²SCAN single point (10 atoms, 1,456 k-points, spin-polarised): 2.9 min on 4 vCPUs (AMD EPYC 9R45).", "r²SCAN relaxation in a fixed cell, 2 runs (spin-polarised, cell with vacuum, 5 steps): 5.2 min (20 atoms, 81 k-points) and 21 min (40 atoms, 45 k-points) on 16 vCPUs (AMD EPYC).", "r²SCAN single point (20 atoms, 196 k-points, spin-polarised, cell with vacuum): 3.7 min on 16 vCPUs (AMD EPYC).", "Together these used 18 vCPU-hours and 16 s of an H100.", "These runs were for 5 cuts of its faces together."]}}